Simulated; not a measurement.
{"material": "amorphous SiO₂/largely crystalline HfO₂ with an oxide layer of 75% Y and 25% Gd", "family": "dipole layers between amorphous silica and largely crystalline hafnia", "design": {"dopant": "Y", "codopant": "Gd", "share": 25}, "added_cations_1e14_per_cm2": {"Gd": 1.81, "Y": 5.44}, "method": "Learned potentials made this structure. NEP89 quenched the two films, and PET-MAD relaxed them, and then, with every mass set to 25 u, melted the middle of the stack at 5000 K, held it at 3200 K for 4.5 ps, cooled it to 1400 K in 9 ps and then to 100 K, and relaxed it. r²SCAN in VASP at 420 eV (PAW, Γ point, dipole correction) then relaxed it for up to 12 steps, towards 0.12 eV/Å. Atoms tagged 0 stayed where the potentials put them, and those tagged 2 moved as one body. A threshold shift is the vacuum step of a blank, which is the same stack with a layer of HfO₂, less this stack's. The learned potential is poor for open 4f shells, so it melted Y in place of Gd, and only the DFT relaxation tells the two apart. There Gd is trivalent, with its 4f electrons held in the core, so their levels are left out of the gap. Our DFT code has no PAW file of Eu, Gd or Yb with 4f in the core, so VASP calculated these cells. The undoped ones are our DFT code's.", "check_against_measurements": "This method missed its check: for six elements, differences between mean shifts were 0.32 V off, where 0.25 was allowed and predicting no change gives 0.44. That supports a large change's direction, and not its size. The other quantities are unchecked. Measured with Gd alone, in other stacks: about −0.35 V from a cap of unknown dose, though +0.11 V without the gate's silicon overlayer (Caraveo-Frescas et al., Applied Physics Letters, 2012). Measured with Y alone, in other stacks: −0.14 V for 0.1 nm of its oxide, and −0.22 V for 0.7 nm (Zheng et al., IEEE Transactions on Electron Devices, 2022).", "limits": "There is no silicon channel, gate metal or fixed charge, and the layer was put at the interface by hand. The potentials have no explicit long-range electrostatics. PET-MAD's energies favour large dipoles more than r²SCAN's do, so it probably exaggerates differences between layers. The slab's free faces can set its gap. The melt's height is fixed by an assumed volume for each oxide, which the added thickness mostly repeats.", "note": "This is one small glass. Its step scatters from glass to glass by 0.6 to 1.2 V, depending on the layer, so only the mean of many is a prediction. A state's shares are of its weight inside VASP's PAW spheres, and another division would give other shares.", "zero_of_the_shifts": "The blank only adds HfO₂ to HfO₂, which should shift nothing, yet its vacuum step lies 0.26 ± 0.05 V from that of the stack with no layer, for an unknown cause. So the zero of these shifts is unsure by about that much, and those from the blank were mostly more negative than the measured ones.", "threshold_shift_of_all_cells_V": {"mean": -0.417, "standard_error": 0.066, "cells": 128, "mean_from_the_stack_with_no_layer": -0.152}, "r2SCAN": {"vacuum_step_hafnia_less_silica_eV": -0.881, "slab_gap_eV": 4.398, "highest_filled_state_shares": {"O": 0.92, "Si": 0.0, "Hf": 0.06, "Y": 0.03, "Gd": 0.0}, "lowest_empty_state_shares": {"O": 0.15, "Si": 0.0, "Hf": 0.84, "Y": 0.01, "Gd": 0.0}, "threshold_shift_V": -0.712, "largest_force_left_eV_per_angstrom": 0.171, "dopants": {"Gd": {"effective_coordination_number": 4.76, "oxygen_bond_angstrom": 2.265, "share_of_its_oxygens_on_Si": 0.8, "share_of_its_oxygens_on_Hf": 0.3}, "Y": {"effective_coordination_number": 4.88, "oxygen_bond_angstrom": 2.241, "share_of_its_oxygens_on_Si": 0.37, "share_of_its_oxygens_on_Hf": 0.63}}, "Si_O_Si_bridges": 42, "oxygens_on_one_Si": 12, "O_O_bonds": 0}, "structure_from_the_learned_potentials": {"cell_angstrom": [10.5, 10.5, 29.0], "elements": "O O O Si O O Si O O Si Si Si O O Si Si O Si O Si O Si Si Si O O Si O Si O O O Si Si O O Si O O Si O O Si O O O O O O O O O O Si O Si Si O O Si O O O O O O O O Si O O O O O O O Hf Hf Hf Hf Hf Hf O Hf O Hf O O O O Hf O Hf O O O Hf O O Hf O O O O O O Hf Hf O O O O Hf Hf O O O O O O O O O O Hf O O O O O Hf Hf Hf Hf O Hf O Hf O O O O O Hf O Y Gd O O O O O O Gd O Y Y O O Y O Y O Y", "tags": "10010000100000111011110111110010001010000100001011110011000110000111010121122221211111121222112222112211111121212121211121222121221122221212122111111111111111111111", "positions_angstrom": [[1.57, 4.864, 13.79], [1.394, 6.51, 7.364], [8.62, 4.161, 5.107], [9.923, 5.695, 10.314], [8.257, 10.079, 8.646], [5.277, 7.773, 5.578], [3.845, 8.242, 6.146], [9.301, 0.424, 6.545], [5.165, 8.351, 10.045], [4.896, 7.31, 8.857], [1.675, 0.043, 8.732], [8.517, 4.153, 8.234], [9.757, 8.275, 7.278], [2.667, 0.768, 7.695], [8.676, 10.267, 10.242], [9.772, 1.529, 12.438], [8.747, 1.255, 13.685], [6.628, 7.547, 6.432], [4.473, 5.976, 9.67], [3.482, 1.113, 10.725], [3.777, 2.285, 9.641], [7.729, 6.673, 15.291], [4.367, 3.67, 6.149], [5.693, 9.499, 11.02], [9.956, 9.363, 10.648], [9.096, 6.018, 11.775], [7.573, 5.555, 12.217], [1.428, 8.484, 12.446], [2.022, 5.938, 5.981], [6.277, 7.185, 7.999], [7.31, 9.718, 11.028], [3.202, 4.806, 6.015], [3.911, 0.792, 6.684], [8.727, 9.536, 7.196], [6.36, 2.598, 9.747], [3.847, 7.892, 7.75], [0.083, 9.317, 12.226], [3.892, 2.138, 5.726], [4.679, 3.568, 7.739], [0.535, 7.675, 8.084], [0.061, 2.708, 6.275], [7.451, 3.958, 11.927], [7.195, 4.681, 5.777], [7.486, 8.92, 6.364], [1.434, 8.998, 8.328], [0.747, 5.16, 5.264], [4.154, 6.968, 14.725], [3.81, 9.864, 5.904], [10.392, 6.974, 9.426], [8.928, 1.21, 11.013], [5.384, 9.208, 12.576], [4.841, 0.262, 10.566], [7.202, 4.192, 7.315], [10.064, 4.243, 5.926], [6.264, 6.29, 11.628], [4.789, 5.627, 11.25], [5.148, 2.332, 8.667], [7.341, 6.294, 5.716], [0.371, 0.977, 8.531], [6.234, 2.983, 11.38], [2.251, 0.17, 10.223], [2.702, 7.331, 5.392], [9.688, 4.899, 7.378], [8.979, 2.593, 8.351], [5.714, 4.137, 5.299], [0.701, 4.817, 10.662], [3.149, 1.717, 12.174], [8.604, 4.957, 9.616], [9.943, 1.676, 7.4], [3.592, 6.006, 12.249], [5.21, 1.019, 7.68], [9.318, 8.888, 13.126], [9.88, 0.847, 23.893], [1.025, 9.795, 18.258], [8.027, 9.594, 18.241], [1.131, 3.24, 21.878], [2.884, 4.657, 22.359], [1.131, 1.994, 23.465], [8.137, 7.239, 23.468], [3.343, 5.114, 14.695], [6.383, 4.658, 22.358], [8.149, 3.174, 19.679], [3.974, 9.778, 14.924], [8.148, 8.358, 19.849], [7.159, 8.173, 15.002], [8.418, 1.739, 15.712], [1.307, 6.996, 18.073], [8.142, 8.488, 21.886], [9.892, 0.66, 16.396], [1.133, 5.768, 22.078], [9.884, 9.903, 22.371], [1.135, 8.489, 21.885], [1.081, 3.178, 19.817], [2.891, 7.129, 19.996], [9.887, 8.536, 23.848], [2.882, 8.537, 23.841], [8.132, 1.992, 23.463], [2.881, 3.29, 23.834], [6.526, 7.133, 19.614], [6.221, 5.553, 18.372], [9.882, 3.288, 23.839], [4.632, 0.519, 22.075], [9.843, 9.638, 20.236], [9.677, 7.192, 19.413], [6.332, 9.662, 20.251], [6.462, 1.896, 20.047], [6.387, 0.493, 18.623], [2.83, 5.65, 18.427], [4.634, 5.772, 22.07], [2.685, 1.938, 19.591], [6.38, 3.289, 23.829], [2.89, 4.401, 20.223], [2.881, 9.906, 22.368], [9.724, 0.268, 18.306], [2.887, 6.095, 23.887], [6.37, 4.397, 20.195], [8.135, 0.515, 22.079], [9.829, 4.336, 20.271], [4.158, 3.362, 14.48], [9.128, 3.526, 15.506], [2.882, 0.849, 23.89], [9.999, 1.918, 19.421], [1.13, 0.517, 22.08], [4.63, 3.245, 21.875], [6.382, 9.906, 22.367], [7.913, 1.714, 17.889], [6.384, 6.095, 23.886], [4.536, 6.931, 18.036], [8.138, 3.24, 21.877], [8.135, 5.768, 22.075], [4.601, 8.227, 19.727], [4.586, 2.971, 19.726], [4.631, 1.995, 23.459], [4.636, 7.241, 23.465], [9.883, 6.093, 23.891], [9.884, 4.655, 22.363], [6.663, 6.223, 16.454], [1.134, 7.24, 23.47], [4.625, 4.349, 18.282], [6.385, 8.537, 23.839], [2.994, 9.625, 20.105], [4.634, 8.494, 21.883], [6.38, 0.848, 23.888], [1.117, 8.261, 19.642], [1.142, 4.309, 18.23], [9.998, 5.684, 17.809], [7.489, 9.838, 13.545], [6.657, 0.771, 15.215], [9.258, 6.373, 15.749], [10.437, 2.997, 12.594], [4.924, 4.01, 11.407], [6.078, 1.771, 12.399], [4.875, 9.505, 18.072], [2.026, 3.784, 11.952], [0.435, 0.406, 12.516], [4.717, 1.357, 14.069], [9.914, 4.754, 14.029], [7.674, 5.771, 13.852], [8.039, 4.598, 18.245], [3.396, 8.347, 13.257], [2.778, 5.268, 16.478], [5.141, 8.243, 16.132], [4.786, 1.611, 18.151], [3.009, 0.296, 18.253]]}, "structure_after_r2SCAN": {"cell_angstrom": [10.5, 10.5, 29.0], "elements": "O O O Si O O Si O O Si Si Si O O Si Si O Si O Si O Si Si Si O O Si O Si O O O Si Si O O Si O O Si O O Si O O O O O O O O O O Si O Si Si O O Si O O O O O O O O Si O O O O O O O Hf Hf Hf Hf Hf Hf O Hf O Hf O O O O Hf O Hf O O O Hf O O Hf O O O O O O Hf Hf O O O O Hf Hf O O O O O O O O O O Hf O O O O O Hf Hf Hf Hf O Hf O Hf O O O O O Hf O Y Gd O O O O O O Gd O Y Y O O Y O Y O Y", "tags": "10010000100000111011110111110010001010000100001011110011000110000111010121122221211111121222112222112211111121212121211121222121221122221212122111111111111111111111", "positions_angstrom": [[1.566, 4.847, 13.497], [1.394, 6.51, 7.364], [8.62, 4.161, 5.107], [9.922, 5.685, 10.239], [8.257, 10.079, 8.646], [5.277, 7.773, 5.578], [3.845, 8.242, 6.146], [9.301, 0.424, 6.545], [5.111, 8.306, 10.087], [4.896, 7.31, 8.857], [1.675, 0.043, 8.732], [8.517, 4.153, 8.234], [9.757, 8.275, 7.278], [2.667, 0.768, 7.695], [8.64, 10.252, 10.226], [9.757, 1.571, 12.358], [8.71, 1.417, 13.597], [6.628, 7.547, 6.432], [4.48, 5.93, 9.59], [3.518, 1.085, 10.69], [3.765, 2.306, 9.644], [7.68, 6.706, 15.086], [4.367, 3.67, 6.149], [5.655, 9.506, 10.983], [9.924, 9.361, 10.62], [9.142, 5.984, 11.722], [7.598, 5.503, 12.1], [1.323, 8.442, 12.387], [2.022, 5.938, 5.981], [6.277, 7.185, 7.999], [7.27, 9.688, 10.987], [3.202, 4.806, 6.015], [3.911, 0.792, 6.684], [8.727, 9.536, 7.196], [6.39, 2.558, 9.705], [3.847, 7.892, 7.75], [0.013, 9.329, 12.199], [3.892, 2.138, 5.726], [4.679, 3.568, 7.739], [0.535, 7.675, 8.084], [0.061, 2.708, 6.275], [7.509, 3.898, 11.854], [7.195, 4.681, 5.777], [7.486, 8.92, 6.364], [1.434, 8.998, 8.328], [0.747, 5.16, 5.264], [4.06, 7.11, 14.488], [3.81, 9.864, 5.904], [10.381, 7.002, 9.422], [8.884, 1.201, 10.969], [5.277, 9.336, 12.539], [4.872, 0.264, 10.4], [7.202, 4.192, 7.315], [10.064, 4.243, 5.926], [6.302, 6.235, 11.484], [4.818, 5.569, 11.156], [5.148, 2.332, 8.667], [7.341, 6.294, 5.716], [0.371, 0.977, 8.531], [6.282, 2.93, 11.339], [2.26, 0.164, 10.22], [2.702, 7.331, 5.392], [9.688, 4.899, 7.378], [8.979, 2.593, 8.351], [5.714, 4.137, 5.299], [0.68, 4.744, 10.423], [3.205, 1.619, 12.165], [8.553, 4.999, 9.586], [9.943, 1.676, 7.4], [3.604, 5.916, 12.135], [5.21, 1.019, 7.68], [9.244, 8.967, 13.106], [9.643, 0.722, 23.461], [0.806, 9.654, 17.87], [7.812, 9.518, 17.831], [0.894, 3.115, 21.446], [2.646, 4.532, 21.927], [0.894, 1.869, 23.033], [7.9, 7.114, 23.036], [3.328, 5.227, 14.351], [6.146, 4.533, 21.926], [7.922, 3.05, 19.3], [3.815, 9.942, 14.947], [7.908, 8.258, 19.432], [7.096, 8.196, 14.802], [8.393, 1.891, 15.581], [1.054, 6.839, 17.734], [7.905, 8.363, 21.454], [9.804, 0.717, 16.136], [0.895, 5.642, 21.646], [9.646, 9.778, 21.939], [0.897, 8.364, 21.453], [0.892, 3.042, 19.4], [2.67, 7.01, 19.601], [9.65, 8.41, 23.416], [2.645, 8.412, 23.409], [7.895, 1.867, 23.031], [2.643, 3.165, 23.402], [6.305, 7.041, 19.254], [5.996, 5.443, 18.049], [9.644, 3.163, 23.407], [4.394, 0.394, 21.643], [9.605, 9.526, 19.834], [9.425, 7.096, 19.03], [6.129, 9.58, 19.847], [6.195, 1.804, 19.643], [6.185, 0.418, 18.226], [2.606, 5.549, 18.026], [4.397, 5.646, 21.638], [2.461, 1.811, 19.076], [6.143, 3.163, 23.397], [2.667, 4.261, 19.816], [2.643, 9.78, 21.936], [9.544, 0.147, 17.997], [2.65, 5.969, 23.455], [6.129, 4.291, 19.804], [7.897, 0.39, 21.647], [9.616, 4.232, 19.81], [4.231, 3.516, 14.286], [9.259, 3.647, 15.513], [2.645, 0.724, 23.458], [9.82, 1.781, 19.108], [0.893, 0.392, 21.648], [4.392, 3.12, 21.443], [6.145, 9.781, 21.935], [7.779, 1.654, 17.635], [6.147, 5.97, 23.454], [4.345, 6.829, 17.686], [7.901, 3.115, 21.445], [7.898, 5.643, 21.643], [4.36, 8.125, 19.36], [4.332, 2.847, 19.29], [4.394, 1.87, 23.027], [4.398, 7.116, 23.033], [9.646, 5.968, 23.459], [9.647, 4.53, 21.931], [6.587, 6.241, 16.222], [0.897, 7.115, 23.038], [4.404, 4.243, 17.876], [6.148, 8.412, 23.407], [2.764, 9.504, 19.673], [4.396, 8.368, 21.451], [6.143, 0.723, 23.456], [0.892, 8.132, 19.24], [0.99, 4.16, 17.807], [9.767, 5.468, 17.514], [7.406, 9.978, 13.472], [6.614, 0.888, 15.167], [9.211, 6.44, 15.525], [10.457, 3.018, 12.439], [4.987, 3.96, 11.33], [6.095, 1.714, 12.352], [4.698, 9.418, 17.754], [2.028, 3.727, 11.71], [0.396, 0.42, 12.475], [4.684, 1.469, 14.071], [9.974, 4.804, 13.912], [7.618, 5.732, 13.718], [7.761, 4.434, 17.867], [3.252, 8.642, 13.262], [2.594, 5.338, 16.074], [5.121, 8.182, 15.956], [4.589, 1.509, 17.703], [2.814, 0.148, 17.726]]}, "run_times": ["melt and quench of 2 cells with the learned potential PET-MAD, 64 runs (164 atoms): 2,762 to 4,802 s each on 4 vCPUs (AMD EPYC, Intel Xeon).", "r²SCAN relaxation in VASP, 128 runs (164 atoms): 996 to 7,577 s each on 16 vCPUs (AMD EPYC, Intel Xeon).", "HSE06 single point in VASP, 4 runs (164 atoms): 1,537 to 2,194 s each on 16 vCPUs (AMD EPYC, Intel Xeon)."]}